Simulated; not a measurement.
{"formula": "Zr2Nb4C3Sb3", "space_group": "C2/c", "property": "orbital make-up of the electronic states", "method": {"name": "r²SCAN, with Löwdin's projections of the states", "program": "our DFT code", "known_error": "In our tests on 61 crystals, our DFT code and VASP agreed within 0.05 eV on a centre and 1 point on a share nine times in ten, but another choice of orbitals often changes a share by 10 to 60% of itself, and typically moves a centre by 0.1 eV, or by 0.3 for an early metal's d and 0.7 for a metal's p."}, "notes": ["Our DFT code projects the states on free atoms' orbitals, made orthogonal by Löwdin's method, and our own script averages over energy, so counts and shares are approximate.", "A shell's centre is the mean energy of the middle 80% of its filled states, over all its element's atoms, and its marks are the means around their 10% and 90% points. Its count includes its share of the bonds, so a formally empty shell has one too.", "Energies are from the Fermi level, and states are counted down to −17 eV. A shell may have gaps between its marks, so its centre is a mean and needn't be a level. Weight in a distant band can pull a mark far out, and the centre too.", "Densities of states are of both spins, and are converged to about 5%, except beside narrow peaks and in dips. Those at the Fermi level are averaged over about 0.1 eV, so beside a steep edge they take in its tail.", "The rest of the states lies in shells that aren't named, such as most elements' outer s, or in no orbital, as between the atoms. Most metals' empty p shells aren't projected on, so their neighbours' counts and shares take in part of that weight.", "These states are calculated without spin–orbit coupling, which would split Sb 5p."], "values": {"filled_shells": {"Zr 4d": {"electrons_per_atom": 3.0, "centre_eV": -3.22, "lower_mark_eV": null, "upper_mark_eV": -0.7}, "Nb 4d": {"electrons_per_atom": 4.1, "centre_eV": -3.2, "lower_mark_eV": null, "upper_mark_eV": -0.7}, "C 2p": {"electrons_per_atom": 3.2, "centre_eV": -4.14, "lower_mark_eV": -5.6, "upper_mark_eV": -2.7}, "Sb 5s": {"electrons_per_atom": 1.5, "centre_eV": -10.11, "lower_mark_eV": -11.8, "upper_mark_eV": -6.2}, "Sb 5p": {"electrons_per_atom": 3.5, "centre_eV": -3.63, "lower_mark_eV": -6.5, "upper_mark_eV": -0.9}}, "states_at_the_fermi_level_per_eV_per_atom": 0.34, "mean_states_per_eV_per_atom_in_ranges_from_the_fermi_level": {"−1.5 to 0 eV": 0.44, "−0.3 to 0 eV": 0.29, "0 to 0.3 eV": 0.47, "0 to 1.5 eV": 0.5}, "shares_at_the_fermi_level_percent": {"Nb 4d": 52, "Sb 5p": 19, "Zr 4d": 17, "C 2p": 7, "Sb 5s": 1, "the rest": 4}, "states_at_the_fermi_level_per_eV_per_atom_of_its_element": {"Zr 4d": 0.35, "Nb 4d": 0.53, "C 2p": 0.089, "Sb 5s": 0.018, "Sb 5p": 0.25}}, "structure": {"cell": {"a": 10.249, "b": 5.931, "c": 13.57, "beta": 104.55}, "sites": [["Zr", "8f", 0.0517, 0.0824, 0.9072], ["Nb", "8f", 0.1105, 0.4151, 0.0807], ["Nb", "8f", 0.2238, 0.4176, 0.4194], ["C", "4c", 0.25, 0.25, 0], ["C", "8f", 0.0833, 0.2504, 0.4999], ["Sb", "4e", 0, 0.5675, 0.25], ["Sb", "8f", 0.175, 0.092, 0.2499]], "relaxed_in": "r²SCAN", "starting_structure": "a calculated one from the Open Quantum Materials Database"}, "ground_state": {"method": "r²SCAN", "program": "our DFT code", "energy_above_hull_meV_per_atom": 59, "magnetic_order": "none"}, "notes_on_the_results": {"notes": ["Part of Zr 4d lies far down, among the s bands, which pull its lower mark down to −8.5 eV, so that isn't given as a value.", "Part of Nb 4d lies far down, among the s bands, which pull its lower mark down to −7.9 eV, so that isn't given as a value.", "Within 1.5 eV of the Fermi level the density of states, per eV and atom and averaged over about 0.1 eV, is highest (0.67) at the upper end of that range. Within 1.5 eV of the Fermi level it is lowest (0.27) at −0.15 eV."]}, "run_times": {"this_property": ["Our DFT code, r²SCAN single point with density of states (24 atoms, 147 k-points, 845-point k-mesh for the density of states): 4.1 min on 16 vCPUs (Intel Xeon)."]}}